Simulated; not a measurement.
{"formula": "PbB4O7", "space_group": "Pmn2_1", "property": "relaxed structure and ground state", "method": {"name": "revPBE", "program": "dft", "in_general": "The crystal is relaxed with density functional theory in a plane-wave PAW code, using revPBE, a GGA functional, with spin. DFT starts from a learned potential's guess (PET-MAD or PET-OMat) where that lies near the starting structure, and from the starting structure too where the guess goes far. A few collinear magnetic orders are tried wherever a moment survives, and the relaxation keeps the starting symmetry unless such an order lowers it. All this is at 0 K, for perfectly ordered crystals, without zero-point energy, spin–orbit coupling, a Hubbard U or long-range dispersion forces.", "caveats": ["Spin–orbit coupling, which is left out, may narrow this gap. In our tests on 186 insulators with lead, pooled over methods from PBE and r²SCAN to hybrids and G₀W₀, it took 0.3 eV off the gap in the median, and up to 1.4."]}, "values": {"volume_Å3_per_atom": 9.02, "density_g_per_cm3": 5.56, "formation_energy_eV_per_atom": -2.07, "band_gap_eV": 4.27, "least_direct_gap_eV": 4.85, "magnetic_order": "none"}, "structure": {"cell": {"a": 11.045, "b": 4.533, "c": 4.322}, "sites": [["Pb", "2a", 0, 0.1906, 0], ["B", "4b", 0.1224, 0.6739, 0.4847], ["B", "4b", 0.2485, 0.8241, 0.9541], ["O", "2a", 0, 0.7584, 0.3786], ["O", "4b", 0.1374, 0.7346, 0.8128], ["O", "4b", 0.1458, 0.3624, 0.414], ["O", "4b", 0.2175, 0.8744, 0.3079]], "relaxed_in": "revPBE", "starting_structure": "a measured one from the Crystallography Open Database", "before_relaxation": {"space_group": "Pmn2_1", "cell": {"a": 10.86, "b": 4.463, "c": 4.251}, "sites": [["Pb", "2a", 0, 0.1984, 0], ["B", "4b", 0.1224, 0.675, 0.4932], ["B", "4b", 0.2479, 0.82, 0.9652], ["O", "2a", 0, 0.765, 0.3842], ["O", "4b", 0.1361, 0.73, 0.8252], ["O", "4b", 0.1448, 0.362, 0.4182], ["O", "4b", 0.2195, 0.872, 0.3182]]}}, "measured": ["Measured at 293 K: a = 10.860 Å, b = 4.463 Å and c = 4.251 Å (Corker and Glazer, Acta Crystallographica B, 1996; COD 2101476). The relaxed volume is 5.0% larger. In the measured cell, the relaxed fractional coordinates put every atom within 0.05 Å of its measured place."], "notes_on_the_results": {"notes": ["Relaxed PbB₄O₇: space group Pmn2_1, 24 atoms in the primitive cell, 9.02 Å³ per atom, 5.56 g/cm³", "Neighbours: Pb has 12 O at 2.53 to 3.10 Å [3 more O at 3.24 to 3.32 Å]. B1 and B2 have 4 O at 1.43 to 1.59 Å. O1 and O3 have 2 B at 1.45 to 1.48 Å (132 to 133° apart) and 1 Pb at 2.53 to 2.55 Å. O2 has 2 B at 1.43 and 1.45 Å (125° apart) and 2 Pb at 2.69 and 3.01 Å. O4 has 3 B (1 at 1.55, 1 at 1.58 and 1 at 1.59 Å). The shortest Pb–B distance is 3.21 Å.", "Formation energy: −2.070 eV per atom, from fcc Pb (space group Fm-3m), α-rhombohedral B (space group R-3m) and O₂ molecules.", "Magnetism: no moments survive from a start with parallel spins.", "Band gap (revPBE): 4.27 eV, indirect, from the zone-boundary point k = (0, 0.5, 0) to Γ. The least direct gap is 4.85 eV, at Γ. Spin–orbit coupling, which is left out, may narrow this gap. In our tests on 186 insulators with lead, pooled over methods from PBE and r²SCAN to hybrids and G₀W₀, it took 0.3 eV off the gap in the median, and up to 1.4. Here k is in the reciprocal axes of the conventional cell."]}, "run_times": {"this_calculation": ["revPBE single point, 2 runs (24 atoms): 44 s (60 k-points, spin-polarised) and 46 s (192 k-points) on 4 vCPUs.", "revPBE relaxation (24 atoms, 60 k-points, 6 steps): 41 s on 4 vCPUs (Intel Xeon).", "revPBE single point with band energies (24 atoms, 48 k-points, bands at 84 k-points): 28 s on 16 vCPUs (AMD EPYC).", "revPBE single point with band energies (24 atoms, 48 k-points, bands at 24 k-points): 21 s on 4 vCPUs (AMD EPYC).", "Together these used 18 vCPU-minutes."]}}